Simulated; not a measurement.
{"material": "HfO2 with Al on 6.25% of the cation sites, Sc on 6.25% of the cation sites and compensating vacancies on 3.12% of the O sites, stress-free", "series": ["HfO2 with 2 X on cation sites, 2 Sc on cation sites and 2 anion vacancies, in a cell of 32 formula units, stress-free: the element X changes", "HfO2 with 2 Al on cation sites, 2 X on cation sites and 2 anion vacancies, in a cell of 32 formula units, stress-free: the element X changes", "Fluorite oxides with 2 Al on cation sites, 2 Sc on cation sites and 2 anion vacancies, in a cell of 32 formula units, stress-free: the host changes", "HfO2 with n Al on cation sites, n Sc on cation sites and n anion vacancies, in a cell of 32 formula units, stress-free: the number n changes"], "method": "Plane-wave PAW DFT in our DFT code, with static nuclei, in a neutral periodic cell of 32 formula units, Hf28Al2Sc2O62. Structures were searched with the learned potential PET-MAD, which also proposed the steps, and relaxed on r²SCAN+rVV10's forces at the k-point (¼, ¼, ¼). Values in r²SCAN, PBEsol and LDA are each relaxed again in that functional, on its own lattice, and HSE06's are single points on the r²SCAN+rVV10 structures. Energies, gaps and charges are taken on four k-points that include Γ, after a search for lower electronic states, which also tries spin in the main method, and in the others if the gap is narrow. A gap is between the last filled and the first empty level there, a defect's included. The smooth cutoff is centred at 570 eV, or 510 eV in HSE06. The cell's edges are free and its angles held. The polar phase's long axis is a, its polar and spacer layers alternate along b, and its polar axis is c. Space groups are those of the pure oxides. The starting state was tested for a plateau by relaxing its atoms further, towards 0.001 eV/Å, and then its cell if they moved, and any fall of over 0.5 meV per formula unit was kept. The reversed states and any minimum on a route weren't tested so. The cations are in one fixed quasi-random arrangement. Coordinations are Hoppe's effective ones, with their weighted bond lengths. The dopants' and vacancies' sites aren't searched again in the reversed state, so it can differ in energy. Uniform reversal is a climbing elastic band on which the rows of anions along c are held in step, as is the ions' net shift along a and b. The atoms are otherwise free. A barrier is its top over the starting state. That top wasn't tested for a second unstable direction, so a lower way may lie beside it. The polarisation is half the charge that a reversal moves along c, by Berry phases. Those phases, and the images' and the reversed state's energies, are at (¼, ¼, ¼). The steepest slope is the field along c at which the band's own path would run downhill throughout. Nothing is relaxed in a field, so it only estimates the intrinsic coercive field. Real films switch by nuclei and moving walls, at lower fields. The free path holds no atoms, and its barrier depends on the cell's size. It was searched with PET-MAD, on which its way between the saddles rests. The other methods have only the saddle that is highest in the main one.", "known_errors": ["The checks against measurements give mean differences, for r²SCAN+rVV10 unless another method is named. Our marks were set beforehand. A value's is in brackets, and changes between compositions or stresses have to be within 50% of their size, with 80% going the right way.", "The polarisation by the tetragonal route, against spontaneous ones inferred from Y-doped HfO2 films: 12% off on 3 values (mark 20%). This met our marks.", "That polarisation, against √3 times the remanent one of (111) HfO2 films with Ce, Y or Zr: 2.1 times as large on 5 values (mark 20%); the changes are 46% off; 2 of 2 go the right way. This missed our marks. A remanent value counts only the part of a film that is polar and switches.", "The steepest slope of a uniform reversal's energy against its polarisation, on the route where it's least, against the coercive fields along c of (111) HfO2 films with Ce, Y or Zr: 7.7 times as large on 5 values (mark 50%). This missed our marks. Films switch by nuclei and moving walls.", "Barriers have no measured values. Other dopants weren't checked, nor the effects of vacancies or strain.", "VASP's r²SCAN+rVV10 differs by 4% on 22 barriers (of 74 meV per formula unit on average).", "In undoped crystals, on 24 barriers (of 106 meV per formula unit on average), the differences from the RPA are 5% for r²SCAN+rVV10, 7% for r²SCAN, 5% for PBEsol, 9% for LDA and 12% for HSE06.", "The free path is searched twice, the second time harder, and the lower sound one is kept. ", "Our DFT code warns that the Berry phases' mesh is coarse, but 2×2×4 k-points changed 15 polarisations by 0.3% at most.", "Another quasi-random arrangement of the dopants changed 48 uniform barriers by 11% on average, and 37 meV per formula unit at most."], "starting_state": {"r²SCAN+rVV10": {"a_b_c_A": [5.185, 5.019, 5.04], "volume_per_cation_site_A3": 32.79, "by_element": {"Al": {"coordination": 5.4, "bond_A": 1.919, "bader_charge_e": 2.59}, "Hf": {"coordination": 6.5, "bond_A": 2.12, "bader_charge_e": 2.73}, "Sc": {"coordination": 6.4, "bond_A": 2.137, "bader_charge_e": 2.13}, "O": {"coordination": 3.3, "bond_A": 2.105, "bader_charge_e": -1.38}}, "mean_anion_shifts_from_fluorite_A": {"tetragonal_along_a": 0.31, "polar_along_c": 0.208, "antipolar_along_c": 0.222}}, "gap_eV": {"r²SCAN+rVV10": 4.6, "HSE06": 5.74}}, "uniform_reversal": {"by the tetragonal structure": {"motion": "The threefold oxygens go back through their fluorite sites, and the same layers end polar.", "barrier_meV_per_formula_unit": {"r²SCAN+rVV10": 33.5, "HSE06": 32.0}, "polarisation_uC_per_cm2": {"r²SCAN+rVV10": 41.4, "r²SCAN": 40.3, "PBEsol": 42.3, "LDA": 43.6}, "steepest_slope_as_a_field_there_and_back_MV_per_cm": {"r²SCAN+rVV10": [11.7, 31.7], "r²SCAN": [13.4, 38.4], "PBEsol": [11.5, 31.8], "LDA": [9.6, 33.3]}, "reversed_state's_energy_meV_per_formula_unit": {"r²SCAN+rVV10": -6.2, "r²SCAN": -6.1, "PBEsol": -6.5, "LDA": -5.9}, "r²SCAN+rVV10": {"tetragonal_minimum": "a distorted one, in which only 43% of the Hf and Zr that could have eight bonds keep them", "anions'_mean_travel_against_the_cations_A": 0.445, "effective_charge_of_an_anion_over_that_travel_e": -1.96, "images": {"charge_switched_uC_per_cm2": [0.0, 4.8, 9.5, 14.2, 20.9, 25.3, 23.9, 35.3, 38.2, 40.9, 43.5, 45.4, 46.0, 51.7, 57.7, 63.9, 71.0, 77.4, 82.8], "energy_meV_per_formula_unit": [0.0, 4.6, 14.5, 25.4, 31.9, 30.6, 32.5, 29.4, 33.5, 25.4, 9.2, -2.8, -7.2, -2.2, 5.7, 8.8, 6.2, -1.1, -6.2], "largest_force_left_eV_per_A": 0.07}}, "top": {"r²SCAN+rVV10": {"a_b_c_A": [5.132, 5.047, 5.045], "volume_per_cation_site_A3": 32.67, "by_element": {"Al": {"coordination": 3.9, "bond_A": 1.824, "bader_charge_e": 2.58}, "Hf": {"coordination": 6.5, "bond_A": 2.128, "bader_charge_e": 2.73}, "Sc": {"coordination": 6.3, "bond_A": 2.143, "bader_charge_e": 2.13}, "O": {"coordination": 3.2, "bond_A": 2.108, "bader_charge_e": -1.39}}, "mean_anion_shifts_from_fluorite_A": {"tetragonal_along_a": 0.249, "polar_along_c": 0.001, "antipolar_along_c": 0.019}}, "gap_eV": {"r²SCAN+rVV10": 4.53, "HSE06": 5.6}}}, "with the layers changing roles": {"motion": "The spacer layers turn polar as the polar ones turn into spacers. Halfway is the Pbcn structure, or the tetragonal one where the antipolar shift vanishes.", "barrier_meV_per_formula_unit": {"r²SCAN+rVV10": 44.3, "r²SCAN": 41.8, "PBEsol": 43.1, "LDA": 48.7, "HSE06": 40.8}, "polarisation_uC_per_cm2": {"r²SCAN+rVV10": 42.1, "r²SCAN": 40.0, "PBEsol": 42.5, "LDA": 44.9}, "steepest_slope_as_a_field_there_and_back_MV_per_cm": {"r²SCAN+rVV10": [11.8, 6.5], "r²SCAN": [12.9, 5.4], "PBEsol": [10.9, 5.9], "LDA": [9.6, 7.0]}, "reversed_state's_energy_meV_per_formula_unit": {"r²SCAN+rVV10": 30.0, "r²SCAN": 28.2, "PBEsol": 30.1, "LDA": 33.5}, "antipolar_shift_near_halfway_A": {"r²SCAN+rVV10": 0.03, "r²SCAN": 0.04, "PBEsol": 0.03, "LDA": 0.02}, "r²SCAN+rVV10": {"anions'_mean_travel_against_the_cations_A": 0.456, "effective_charge_of_an_anion_over_that_travel_e": -1.95, "images": {"charge_switched_uC_per_cm2": [0.0, 5.0, 10.7, 15.7, 20.0, 24.1, 28.4, 41.1, 47.2, 51.1, 56.6, 65.9, 65.9, 67.5, 74.4, 79.6, 84.3], "energy_meV_per_formula_unit": [0.0, 3.2, 10.2, 17.5, 26.4, 36.0, 40.0, 33.9, 31.8, 30.5, 37.0, 44.4, 44.4, 44.5, 40.3, 33.7, 30.0], "largest_force_left_eV_per_A": 0.08}}, "top": {"r²SCAN+rVV10": {"a_b_c_A": [5.185, 5.051, 5.032], "volume_per_cation_site_A3": 32.95, "by_element": {"Al": {"coordination": 4.2, "bond_A": 1.845, "bader_charge_e": 2.58}, "Hf": {"coordination": 6.2, "bond_A": 2.114, "bader_charge_e": 2.73}, "Sc": {"coordination": 6.1, "bond_A": 2.119, "bader_charge_e": 2.12}, "O": {"coordination": 3.1, "bond_A": 2.095, "bader_charge_e": -1.38}}, "mean_anion_shifts_from_fluorite_A": {"tetragonal_along_a": 0.304, "polar_along_c": -0.149, "antipolar_along_c": 0.126}}, "gap_eV": {"r²SCAN+rVV10": 4.55, "HSE06": 5.7}}}, "across the cation planes": {"motion": "The threefold oxygens go on through a plane of cations, by the Pbcm structure. That moves charge the opposite way to the other two routes.", "barrier_meV_per_formula_unit": {"r²SCAN+rVV10": 178.9, "r²SCAN": 188.4, "PBEsol": 173.3, "LDA": 172.9, "HSE06": 203.3}, "polarisation_uC_per_cm2": {"r²SCAN+rVV10": 77.3, "r²SCAN": 77.6, "PBEsol": 76.4, "LDA": 77.3}, "steepest_slope_as_a_field_there_and_back_MV_per_cm": {"r²SCAN+rVV10": [17.5, 15.1], "r²SCAN": [18.5, 15.4], "PBEsol": [17.4, 15.8], "LDA": [17.2, 16.1]}, "reversed_state's_energy_meV_per_formula_unit": {"r²SCAN+rVV10": 31.8, "r²SCAN": 31.5, "PBEsol": 29.7, "LDA": 30.9}, "r²SCAN+rVV10": {"anions'_mean_travel_against_the_cations_A": 0.811, "effective_charge_of_an_anion_over_that_travel_e": -2.02, "images": {"charge_switched_uC_per_cm2": [0.0, 8.3, 18.5, 29.8, 44.5, 62.5, 82.8, 97.5, 111.3, 124.3, 136.6, 147.1, 154.7], "energy_meV_per_formula_unit": [0.0, 6.3, 35.6, 73.4, 115.6, 162.0, 178.7, 169.5, 143.2, 105.6, 68.6, 39.8, 31.8], "largest_force_left_eV_per_A": 0.07}}, "top": {"r²SCAN+rVV10": {"a_b_c_A": [5.209, 4.954, 4.997], "volume_per_cation_site_A3": 32.24, "by_element": {"Al": {"coordination": 5.2, "bond_A": 1.926, "bader_charge_e": 2.59}, "Hf": {"coordination": 6.1, "bond_A": 2.109, "bader_charge_e": 2.71}, "Sc": {"coordination": 5.8, "bond_A": 2.118, "bader_charge_e": 2.12}, "O": {"coordination": 3.1, "bond_A": 2.086, "bader_charge_e": -1.38}}, "mean_anion_shifts_from_fluorite_A": {"tetragonal_along_a": 0.326, "polar_along_c": 0.635, "antipolar_along_c": 0.639}}, "gap_eV": {"r²SCAN+rVV10": 3.82, "HSE06": 4.94}}}}, "easiest_uniform_route": {"r²SCAN+rVV10": "by the tetragonal structure", "LDA": "by the tetragonal structure", "HSE06": "by the tetragonal structure"}, "lowest_free_path_found": {"search": "PET-MAD relaxed 14 paths, towards 3 reversed states. The one that was kept, by its r²SCAN+rVV10 top, began as the route by the tetragonal structure, taken as a moving front. It has 2 high summits in PET-MAD, of which r²SCAN+rVV10 refined 1.", "barrier_meV_per_formula_unit": {"r²SCAN+rVV10": 15.3, "r²SCAN": 16.1, "PBEsol": 13.6, "LDA": 9.9, "HSE06": 11.2}, "r²SCAN+rVV10": {"barrier_eV_per_cell": 0.49, "barrier_over_the_lowest_uniform_one": 0.46, "rows_of_oxygen_at_the_top": {"under a fifth of the way": 3, "on their way": 4, "over four fifths of the way": 1}}, "top": {"r²SCAN+rVV10": {"a_b_c_A": [5.118, 5.043, 5.076], "volume_per_cation_site_A3": 32.75, "by_element": {"Al": {"coordination": 3.9, "bond_A": 1.802, "bader_charge_e": 2.58}, "Hf": {"coordination": 6.7, "bond_A": 2.135, "bader_charge_e": 2.73}, "Sc": {"coordination": 5.9, "bond_A": 2.091, "bader_charge_e": 2.12}, "O": {"coordination": 3.3, "bond_A": 2.111, "bader_charge_e": -1.39}}, "mean_anion_shifts_from_fluorite_A": {"tetragonal_along_a": 0.238, "polar_along_c": 0.028, "antipolar_along_c": 0.072}}, "gap_eV": {"r²SCAN+rVV10": 4.66, "HSE06": 5.74}}}, "changes": {"from": "HfO2, stress-free", "the barrier to uniform reversal by the tetragonal structure, in meV per formula unit": {"HSE06": -48.2, "methods_agree_on_the_sign": "yes"}, "the barrier to uniform reversal with the layers changing roles, in meV per formula unit": "Not compared, as the two cases' bands pass by different structures halfway.", "the barrier to uniform reversal across the cation planes, in meV per formula unit": {"r²SCAN+rVV10": 11.2, "r²SCAN": 6.4, "PBEsol": 2.8, "LDA": 6.7, "HSE06": 3.2, "methods_agree_on_the_sign": "yes"}, "the barrier on the lowest free path found, in meV per formula unit": {"r²SCAN+rVV10": -45.6, "r²SCAN": -49.3, "PBEsol": -46.4, "LDA": -49.8, "methods_agree_on_the_sign": "yes", "note": "The two paths lead to different reversed states, by different routes, which the methods can rank differently."}, "the polarisation that reverses by the tetragonal structure, in μC/cm²": {"r²SCAN+rVV10": -12.5, "r²SCAN": -11.9, "PBEsol": -12.1, "LDA": -13.3, "methods_agree_on_the_sign": "yes"}, "the polarisation that reverses across the cation planes, in μC/cm²": {"r²SCAN+rVV10": 9.1, "r²SCAN": 8.3, "PBEsol": 8.7, "LDA": 9.9, "methods_agree_on_the_sign": "yes"}}, "r²SCAN+rVV10_structure_at_the_top_by_the_tetragonal_structure": {"cell_A": [[10.265, 0.0, 0.0], [0.0, 10.094, 0.0], [0.0, 0.0, 10.089]], "fractional_positions": {"Al": "0.9986 0.9932 0.9968; 0.5008 0.5605 0.5185", "Hf": "0.0066 0.9935 0.4974; 0.9948 0.2248 0.2361; 0.9965 0.2329 0.7641; 0.0099 0.4941 0.0123; 0.0000 0.4967 0.5086; 0.0015 0.7552 0.2429; 0.9935 0.7570 0.7654; 0.2661 0.0255 0.2738; 0.2492 0.9945 0.7604; 0.2622 0.2631 0.0354; 0.2462 0.2531 0.5292; 0.2455 0.5011 0.7589; 0.2434 0.7575 0.0107; 0.2416 0.7459 0.5120; 0.4887 0.9898 0.0148; 0.5126 0.9970 0.5281; 0.5194 0.2527 0.2573; 0.4865 0.2390 0.7794; 0.4872 0.5123 0.0283; 0.4889 0.7520 0.2691; 0.7405 0.9939 0.2573; 0.7383 0.9855 0.7732; 0.7481 0.2465 0.9950; 0.7666 0.2341 0.5013; 0.7557 0.4850 0.2602; 0.7601 0.5035 0.7688; 0.7440 0.7377 0.0229; 0.7565 0.7445 0.5162", "Sc": "0.2327 0.5135 0.2664; 0.4941 0.7351 0.7735", "O": "0.1529 0.1277 0.1365; 0.1147 0.1293 0.3845; 0.1448 0.1203 0.6373; 0.0843 0.0901 0.8755; 0.1076 0.3767 0.1530; 0.1720 0.3967 0.4190; 0.0970 0.3738 0.6546; 0.1514 0.3608 0.9011; 0.1372 0.6293 0.1257; 0.0914 0.6293 0.3792; 0.1450 0.6157 0.6256; 0.0961 0.6039 0.8696; 0.0802 0.8725 0.0983; 0.1571 0.8757 0.3634; 0.0982 0.8651 0.6186; 0.1548 0.8443 0.8550; 0.4051 0.1295 0.1440; 0.3655 0.1753 0.3883; 0.3944 0.1149 0.6492; 0.3421 0.1261 0.8960; 0.3659 0.3823 0.1714; 0.3716 0.3685 0.6426; 0.4026 0.3692 0.9116; 0.3843 0.6411 0.1413; 0.3604 0.6146 0.3971; 0.3888 0.6237 0.6430; 0.3482 0.6163 0.8962; 0.3351 0.8890 0.1322; 0.4107 0.9070 0.3760; 0.3479 0.8773 0.6204; 0.3936 0.8742 0.8840; 0.6526 0.1358 0.1432; 0.6147 0.1356 0.3903; 0.6444 0.1361 0.6414; 0.5946 0.1160 0.8977; 0.6142 0.3791 0.1197; 0.6142 0.3977 0.3965; 0.6463 0.3564 0.8443; 0.6363 0.6278 0.1659; 0.5896 0.6737 0.4202; 0.6350 0.5899 0.6411; 0.6081 0.6152 0.9066; 0.5887 0.8840 0.1565; 0.6691 0.9027 0.4179; 0.6001 0.8692 0.6574; 0.6449 0.8721 0.9118; 0.9016 0.1052 0.0965; 0.8664 0.1103 0.3602; 0.9057 0.1321 0.6045; 0.8340 0.1431 0.8467; 0.8536 0.3489 0.1444; 0.9038 0.3558 0.3871; 0.8318 0.3740 0.6337; 0.8961 0.3766 0.8936; 0.8900 0.6035 0.1425; 0.8369 0.5990 0.4011; 0.8958 0.6239 0.6414; 0.8561 0.6362 0.8917; 0.8359 0.8497 0.1596; 0.9086 0.8481 0.4003; 0.8509 0.8761 0.6479; 0.8954 0.8887 0.8950"}}, "run_times": ["tighter r²SCAN+rVV10 relaxations of the phases in our DFT code, 15 runs (94 atoms): 59 to 254 s each on 8 vCPUs (AMD EPYC, Intel Xeon).", "one route's r²SCAN+rVV10 relaxations and elastic bands in our DFT code, with starts and steps from PET-MAD, 4 runs (94 atoms): 1,039 to 3,807 s each on 8 vCPUs (AMD EPYC, Intel Xeon).", "a search for paths with PET-MAD, and its r²SCAN+rVV10 saddles in our DFT code, 2 runs (94 atoms): 1,490 to 1,956 s each on 16 vCPUs (AMD EPYC, Intel Xeon).", "r²SCAN+rVV10 single points in our DFT code, with a search for lower electronic states and Bader charges (94 atoms): 2,106 s on 8 vCPUs (AMD EPYC).", "the phases, bands and saddle relaxed again in r²SCAN, in our DFT code, with steps from PET-MAD (94 atoms): 2,533 s on 8 vCPUs (AMD EPYC).", "tighter r²SCAN relaxations of the phases in our DFT code (94 atoms): 339 s on 8 vCPUs (AMD EPYC).", "r²SCAN single points in our DFT code, with a search for lower electronic states (94 atoms): 769 s on 8 vCPUs (AMD EPYC).", "the phases, bands and saddle relaxed again in PBEsol, in our DFT code, with steps from PET-MAD (94 atoms): 4,830 s on 8 vCPUs (Intel Xeon).", "tighter PBEsol relaxations of the phases in our DFT code (94 atoms): 287 s on 8 vCPUs (Intel Xeon).", "PBEsol single points in our DFT code, with a search for lower electronic states (94 atoms): 176 s on 8 vCPUs (AMD EPYC).", "the phases, bands and saddle relaxed again in LDA, in our DFT code, with steps from PET-MAD (94 atoms): 3,361 s on 8 vCPUs (Intel Xeon).", "tighter LDA relaxations of the phases in our DFT code (94 atoms): 297 s on 8 vCPUs (Intel Xeon).", "LDA single points in our DFT code, with a search for lower electronic states (94 atoms): 456 s on 8 vCPUs (Intel Xeon).", "HSE06 single points in our DFT code, with a search for lower electronic states (94 atoms): 78 s on one H100.", "r²SCAN+rVV10 single points in our DFT code, with a search for lower electronic states and Berry phases (94 atoms): 6,430 s on 8 vCPUs (Intel Xeon).", "r²SCAN single points in our DFT code, with a search for lower electronic states and Berry phases (94 atoms): 3,081 s on 8 vCPUs (AMD EPYC).", "PBEsol single points in our DFT code, with a search for lower electronic states and Berry phases (94 atoms): 1,035 s on 8 vCPUs (Intel Xeon).", "LDA single points in our DFT code, with a search for lower electronic states and Berry phases (94 atoms): 821 s on 8 vCPUs (Intel Xeon).", "r²SCAN+rVV10 single points in our DFT code, with a search for lower electronic states, 2 runs (94 atoms): 285 to 393 s each on 8 vCPUs (AMD EPYC)."]}